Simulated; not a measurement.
{"formula": "Ti4Fe", "space_group": "I4/mmm", "property": "altermagnetism and spin splitting", "method": {"name": "r²SCAN", "program": "dft", "known_error": "Its classing of a given order agreed with a second analysis for all 137 antiferromagnets in our tests, so it is as sure as the calculated order and structure."}, "notes": ["The remaining notes are on the crystal's structure and ground state.", "Another structure of this formula, one from Alexandria in space group I4/m, lies 19 meV per atom below the crystal.", "r²SCAN puts the magnetic metals Cr, Fe and Co too low in energy beside many of their compounds, so one that has been made can seem unstable, most of all where that element is among its competing phases."], "caution": "The crystal's structure or ground state is in some doubt; see the notes after the results.", "values": {"is_altermagnet": false, "largest_spin_moment_within_a_sphere_μB": 0.38}, "structure": {"cell": {"a": 2.967, "c": 17.517}, "sites": [["Ti", "4e", 0, 0, 0.1921], ["Ti", "4e", 0, 0, 0.4168], ["Fe", "2a", 0, 0, 0]], "relaxed_in": "r²SCAN", "starting_structure": "a calculated one from the Alexandria database"}, "ground_state": {"method": "r²SCAN", "program": "dft", "energy_above_hull_meV_per_atom": 61, "magnetic_order": "antiferromagnetic", "kind_of_order_is_decided_in_this_method": false}, "notes_on_the_results": {"notes": ["In the calculated order, spins are opposed in half of the Ti1–Ti1 pairs at 2.92 Å and in all at 2.97 Å. An element's sites are numbered as they come in the structure. The real crystal's pattern can be another.", "It isn't an altermagnet, since a translation takes one spin's atoms to the other's, which makes the two spins' bands the same at every k-point. None of the orders that were searched is one.", "The remaining notes are on the crystal's structure and ground state.", "The magnetic order is undecided, since the lowest states are too close to rank with confidence. DFT often gives a metal weak moments that the real one lacks, so this one's may not be real."]}}